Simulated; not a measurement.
{"formula": "YCoB2", "space_group": "Pnma", "property": "Bader charges", "method": {"name": "r²SCAN, with Bader's analysis of the density", "program": "our DFT code", "known_error": "In our tests on over 100 crystals, our DFT code's and VASP's mean charges of an element differed by 0.01 e in the median, and by about 0.3 e at most, in perchlorates, where our DFT code's match a calculation with all the electrons."}, "notes": ["A Bader charge is not an oxidation state: in a salt it's usually smaller, and in an alloy it also counts how the atoms share the space.", "Our own script averages the atoms' charges, and gives any maximum of the density on a bond between two like atoms of a non-metal or metalloid to those atoms.", "The remaining notes are on the crystal's structure and ground state.", "r²SCAN puts the magnetic metals Cr, Fe and Co too low in energy beside many of their compounds, so one that has been made can seem unstable, most of all where that element is among its competing phases.", "r²SCAN can choose the wrong magnetic order, or give one to a crystal that really has none."], "caution": "The crystal's structure or ground state is in some doubt; see the notes after the results.", "structure": {"cell": {"a": 5.766, "b": 5.222, "c": 6.096}, "sites": [["Y", "4c", 0.0053, 0.25, 0.1571], ["Co", "4c", 0.1824, 0.25, 0.6805], ["B", "8d", 0.1251, 0.5884, 0.4576]], "relaxed_in": "r²SCAN", "starting_structure": "a calculated one from the Alexandria database"}, "values": {"mean_charges_e": {"Y": 1.63, "Co": -0.15, "B": -0.74}, "mean_basin_volumes_Å3": {"Y": 13.3, "Co": 12.9, "B": 9.9}}, "ground_state": {"method": "r²SCAN", "program": "our DFT code", "energy_above_hull_meV_per_atom": 77, "magnetic_order": "antiferromagnetic"}, "notes_on_the_results": {"notes": ["The remaining notes are on the crystal's structure and ground state.", "Calculated moments can open a gap as narrow as this crystal's in one that is really a metal, as r²SCAN's do in TaSe₂, though a real gap may also be wider."]}, "run_times": {"this_property": ["Our DFT code, r²SCAN single point with Bader charges (16 atoms, 192 k-points, spin-polarised): 39 s on 16 vCPUs (AMD EPYC)."]}}